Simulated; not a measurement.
{"formula": "BaNd2In2O7", "space_group": "P4_2/mnm", "property": "phonon spectrum", "method": {"name": "harmonic phonons by finite displacements in r²SCAN", "program": "Our DFT code for the forces and phonopy 4.13 for the interpolation, with our own scripts for the force constants and sums", "known_error": "In our tests of r²SCAN on insulators without moments, the highest optical frequency at Γ, without any longitudinal shift, was typically 1.3% from the measured one (91 crystals) and the entropy at 298 K 1.2% (62), with nine in ten within about 6 and 4%, but one soft polar mode was 30% too low."}, "notes": ["The force constants are from frozen waves at 6 distinct wavevectors, on a superlattice that is at least 11 Å across.", "The LO–TO splitting is from Born charges and ε∞ found by perturbation theory in our DFT code with r²SCAN.", "The sums over the modes are given whether or not the crystal survives to each temperature, and leave out anharmonicity and thermal expansion.", "The sums also lack the part of the 4f electrons that are held in the core.", "An instability between the calculated wavevectors could be missed, as could a weak one to a uniform strain.", "The Debye temperature is that of a Debye spectrum with the same mean frequency, and can lie far from the usual one, which rests on the sound waves.", "The dispersion's lines are in the reciprocal axes of the conventional cell, and run from Γ up to the wave that doubles the primitive cell. A point with * is interpolated, which is least sure for the lowest branches, and can make a real mode imaginary. At ζ = 0 the longitudinal modes have their shift for that direction. Only the lowest and the highest modes are listed, and … stands for the rest.", "Our tests of these vibrations against measurement had no crystal with a partly filled 4f shell in the core.", "The remaining notes are on the crystal's structure and ground state.", "Nd is calculated as trivalent, with its 4f electrons held in the core, so their moment and levels are left out. Its PAW file is pslibrary's, regenerated with an added f projector that was set by agreement with VASP.", "The gap in r²SCAN is usually too narrow, but the 4f levels that are left out, above all Pr's and Tb's, can really lie inside a wide gap, and make the real one narrower still."], "values": {"has_imaginary_modes": false, "highest_frequency_cm-1": 681, "optical_frequencies_at_gamma_cm-1": [44, 44, 47, 47, 72, 72, 73, 73, 74, 77, 79, 86, 86, 86, 88, 88, 94, 99, 114, 114, 116, 117, 122, 123, 123, 123, 127, 127, 130, 132, 134, 135, 139, 139, 144, 144, 145, 145, 145, 148, 148, 151, 151, 151, 154, 156, 156, 159, 169, 169, 170, 171, 180, 184, 184, 192, 199, 201, 210, 210, 219, 219, 221, 222, 222, 232, 247, 250, 250, 252, 254, 254, 255, 255, 256, 257, 257, 258, 258, 260, 260, 268, 268, 270, 270, 270, 273, 273, 278, 285, 285, 286, 303, 303, 310, 310, 311, 311, 314, 318, 344, 345, 359, 360, 376, 376, 385, 385, 386, 386, 423, 427, 430, 442, 442, 449, 449, 473, 473, 473, 474, 479, 479, 524, 524, 543, 556, 556, 557, 557, 618, 620, 622, 622, 622, 622, 625, 677, 677, 681, 681], "frequencies_at_zone_boundary_cm-1": {"Z": [23, 23, 25, 25, 43, 43, 62, 62, 64, 64, 75, 75, 76, 76, 88, 88, 88, 88, 95, 95, 116, 116, 117, 117, 119, 119, 119, 119, 126, 126, 130, 130, 135, 135, 136, 136, 143, 143, 145, 145, 145, 145, 147, 147, 149, 149, 149, 149, 157, 157, 168, 168, 169, 169, 175, 175, 184, 184, 199, 199, 206, 206, 210, 210, 219, 219, 224, 224, 242, 242, 251, 251, 254, 254, 255, 255, 257, 257, 258, 258, 258, 258, 261, 261, 268, 268, 270, 270, 273, 273, 281, 281, 282, 282, 304, 304, 310, 310, 311, 311, 316, 316, 344, 344, 360, 360, 379, 379, 382, 382, 385, 385, 421, 421, 428, 428, 443, 443, 449, 449, 474, 474, 476, 476, 476, 476, 524, 524, 556, 556, 557, 557, 618, 618, 622, 622, 622, 622, 626, 626, 677, 677, 681, 681], "M": [57, 57, 65, 65, 69, 69, 79, 79, 80, 80, 81, 81, 82, 82, 88, 88, 90, 90, 97, 97, 100, 100, 103, 103, 105, 105, 111, 111, 114, 114, 114, 114, 128, 128, 137, 137, 137, 137, 138, 138, 143, 143, 146, 146, 162, 162, 174, 174, 182, 182, 186, 186, 187, 187, 194, 194, 201, 201, 212, 212, 215, 215, 222, 222, 230, 230, 234, 234, 235, 235, 236, 236, 238, 238, 252, 252, 254, 254, 275, 275, 277, 277, 279, 279, 281, 281, 284, 284, 286, 286, 294, 294, 294, 294, 301, 301, 309, 309, 310, 310, 315, 315, 320, 320, 364, 364, 368, 368, 379, 379, 384, 384, 391, 391, 393, 393, 473, 473, 496, 496, 507, 507, 516, 516, 520, 520, 538, 538, 551, 551, 558, 558, 603, 603, 622, 622, 622, 622, 625, 625, 657, 657, 665, 665], "A": [57, 57, 66, 66, 68, 68, 79, 79, 80, 80, 80, 80, 82, 82, 88, 88, 90, 90, 97, 97, 102, 102, 103, 103, 105, 105, 108, 108, 111, 111, 117, 117, 130, 130, 136, 136, 137, 137, 138, 138, 143, 143, 146, 146, 161, 161, 178, 178, 180, 180, 182, 182, 191, 191, 196, 196, 197, 197, 214, 214, 214, 214, 222, 222, 230, 230, 234, 234, 236, 236, 238, 238, 239, 239, 249, 249, 254, 254, 275, 275, 277, 277, 278, 278, 281, 281, 284, 284, 285, 285, 294, 294, 295, 295, 304, 304, 308, 308, 309, 309, 315, 315, 321, 321, 364, 364, 368, 368, 376, 376, 388, 388, 389, 389, 393, 393, 475, 475, 493, 493, 508, 508, 517, 517, 519, 519, 538, 538, 551, 551, 558, 558, 603, 603, 622, 622, 622, 622, 625, 625, 657, 657, 665, 665], "X": [62, 62, 63, 63, 63, 63, 72, 72, 73, 73, 78, 78, 82, 82, 85, 85, 90, 90, 95, 95, 99, 99, 102, 102, 106, 106, 113, 113, 114, 114, 127, 127, 127, 127, 145, 145, 152, 152, 158, 158, 160, 160, 167, 167, 172, 172, 176, 176, 180, 180, 181, 181, 189, 189, 191, 191, 198, 198, 200, 200, 203, 203, 203, 203, 206, 206, 227, 227, 229, 229, 233, 233, 234, 234, 238, 238, 239, 239, 248, 248, 253, 253, 256, 256, 268, 268, 273, 273, 284, 284, 293, 293, 298, 298, 308, 308, 309, 309, 324, 324, 329, 329, 339, 339, 356, 356, 356, 356, 382, 382, 390, 390, 406, 406, 409, 409, 471, 471, 489, 489, 501, 501, 506, 506, 528, 528, 531, 531, 532, 532, 543, 543, 547, 547, 551, 551, 662, 662, 666, 666, 674, 674, 675, 675], "R": [62, 62, 63, 63, 63, 63, 70, 70, 77, 77, 78, 78, 79, 79, 85, 85, 93, 93, 95, 95, 100, 100, 101, 101, 107, 107, 114, 114, 115, 115, 122, 122, 133, 133, 146, 146, 150, 150, 157, 157, 159, 159, 169, 169, 172, 172, 178, 178, 179, 179, 185, 185, 187, 187, 190, 190, 198, 198, 199, 199, 199, 199, 204, 204, 208, 208, 227, 227, 228, 228, 233, 233, 234, 234, 237, 237, 241, 241, 248, 248, 252, 252, 256, 256, 268, 268, 272, 272, 285, 285, 294, 294, 298, 298, 306, 306, 310, 310, 324, 324, 330, 330, 339, 339, 355, 355, 356, 356, 383, 383, 389, 389, 407, 407, 408, 408, 472, 472, 487, 487, 501, 501, 506, 506, 529, 529, 530, 530, 532, 532, 543, 543, 548, 548, 550, 550, 662, 662, 666, 666, 674, 674, 675, 675]}, "dispersion_cm-1": {"(ζ, 0, 0)": {"ζ = 0": [0, 0, 0, 44, 44, 47, 47, 72, 72, 73, 74, 76, 77, 79, 86, 86, 86, 88, 88, 94, 99, 114, "…", 625, 658, 677, 679, 681, 681], "ζ = 1/4*": [40, 41, 49, 56, 58, 60, 67, 69, 72, 75, 76, 77, 78, 81, 87, "…", 659, 676, 678, 679, 679], "ζ = 1/2": [62, 62, 63, 63, 63, 63, 72, 72, 73, 73, 78, 78, 82, 82, 85, 85, 90, 90, 95, 95, 99, 99, 102, 102, 106, 106, 113, 113, 114, 114, "…", 551, 551, 662, 662, 666, 666, 674, 674, 675, 675]}, "(ζ, ζ, 0)": {"ζ = 0": [0, 0, 0, 44, 44, 47, 47, 72, 72, 73, 74, 76, 77, 79, 86, 86, 86, 88, 88, 94, 99, 114, "…", 625, 658, 677, 679, 681, 681], "ζ = 1/4*": [51, 56, 58, 59, 64, 65, 65, 71, 72, 76, 77, 80, 81, 87, 87, "…", 665, 668, 672, 673, 677], "ζ = 1/2": [57, 57, 65, 65, 69, 69, 79, 79, 80, 80, 81, 81, 82, 82, 88, 88, 90, 90, 97, 97, 100, 100, 103, 103, 105, 105, 111, 111, 114, 114, "…", 622, 622, 622, 622, 625, 625, 657, 657, 665, 665]}, "(0, 0, ζ)": {"ζ = 0": [0, 0, 0, 44, 44, 47, 47, 72, 72, 73, 73, 74, 77, 79, 86, 86, 86, 88, 88, 94, 99, 114, 116, "…", 622, 622, 625, 627, 677, 677, 681, 681], "ζ = 1/4*": [12, 12, 22, 35, 35, 55, 55, 63, 69, 69, 75, 75, 75, 76, 87, 87, 88, 88, 94, 95, 104, 115, 117, "…", 622, 622, 625, 627, 677, 677, 681, 681], "ζ = 1/2": [23, 23, 25, 25, 43, 43, 61, 61, 64, 64, 75, 75, 76, 76, 88, 88, 88, 88, 95, 95, 116, 116, 117, 117, 119, 119, 119, 119, 126, 126, 130, 130, "…", 622, 622, 622, 622, 626, 626, 677, 677, 681, 681]}}, "density_of_states": {"bin_width_cm-1": 40, "percent_of_modes": [0, 8, 12, 10, 11, 9, 11, 8, 4, 5, 2, 2, 4, 5, 1, 1, 5, 0]}, "mean_frequency_cm-1": 275, "mean_frequency_by_element_cm-1": {"Ba": 93, "Nd": 140, "In": 187, "O": 364}, "debye_temperature_of_the_mean_frequency_K": 527, "widest_gap_cm-1": 0, "zero_point_energy_meV_per_atom": 51.1, "vibrational_free_energy_meV_per_atom": {"50 K": 51, "100 K": 48, "200 K": 35, "298 K": 13, "600 K": -93, "1000 K": -291}, "vibrational_entropy_J_per_K_mol_atoms": {"50 K": 2.2, "100 K": 7.4, "200 K": 17.4, "298 K": 25.2, "600 K": 41.1, "1000 K": 53.4}, "isochoric_heat_capacity_J_per_K_mol_atoms": {"50 K": 4.6, "100 K": 10.9, "200 K": 17.9, "298 K": 21.0, "600 K": 23.8, "1000 K": 24.5}, "isochoric_specific_heat_at_298_K_J_per_g_K": 0.328, "mean_on_site_force_constant_N_per_m": {"Ba": 87, "Nd": 207, "In": 300, "O": 148}, "rms_displacement_along_one_axis_at_298_K_Å": {"Ba": 0.094, "Nd": 0.069, "In": 0.063, "O": 0.093}, "rms_displacement_along_one_axis_at_0_K_Å": {"Ba": 0.039, "Nd": 0.032, "In": 0.031, "O": 0.061}, "rms_displacement_by_axis_at_298_K_Å": {"Ba": {"c": 0.087, "perpendicular to c": 0.097}, "Nd": {"c": 0.065, "perpendicular to c": 0.07}, "In": {"c": 0.071, "perpendicular to c": 0.059}, "O": {"c": 0.095, "perpendicular to c": 0.092}}}, "structure": {"cell": {"a": 5.913, "c": 20.53}, "sites": [["Ba", "4f", 0.2402, 0.2402, 0], ["Nd", "8j", 0.2219, 0.2219, 0.1852], ["In", "8j", 0.2411, 0.2411, 0.397], ["O", "4e", 0, 0, 0.0916], ["O", "4e", 0, 0, 0.3641], ["O", "4g", 0.2971, 0.7029, 0], ["O", "8h", 0, 0.5, 0.1169], ["O", "8j", 0.3194, 0.3194, 0.2887]], "relaxed_in": "r²SCAN", "starting_structure": "a calculated one from the Materials Project"}, "ground_state": {"method": "r²SCAN", "program": "our DFT code", "energy_above_hull_meV_per_atom": 0, "magnetic_order_without_4f_moments": "none"}, "notes_on_the_results": {"notes": ["The optical frequencies at Γ are without the shift of the longitudinal modes, which takes none above the highest.", "The zone's boundary is listed only where a wave doubles the cell. The softest mode there has 39% of its kinetic energy on Nd, 29% on In, 18% on Ba and 14% on O, and moves the atoms mostly perpendicular to c.", "The spectrum has no gap wider than 6 cm⁻¹."]}, "run_times": {"this_property": ["Our DFT code, r²SCAN single point, 96 runs: from 23 s (48 atoms, 64 k-points) to 8.4 min (96 atoms, 32 k-points) on 16 vCPUs, summing to 3.7 h.", "Our DFT code, r²SCAN DFPT permittivity and Born charges with their ground state (48 atoms, 16 k-points, 36-point k-mesh for the field's response in a reduced basis): 13 min on 16 vCPUs (AMD EPYC).", "phonopy, phonon spectrum and thermal properties from given force constants (48 atoms): 9 s on 4 vCPUs (AMD EPYC).", "phonopy, phonon density of states from given force constants (48 atoms): 4 s on 4 vCPUs (AMD EPYC).", "phonopy, phonon dispersion from given force constants (48 atoms): 3 s on 4 vCPUs (AMD EPYC).", "Together these used 62 vCPU-hours."]}}